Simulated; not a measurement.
{"step": "O2* → 2 O*", "face": "CsCl-type RuSi(110)", "about": "Part of a network of reactions for the thermal atomic layer deposition of RuSi on itself. The slab was cut from the crystal at rev-vdW-DF2's lattice (a = 2.931 Å), and is 6.3 Å thick, with its lowest 50% of atoms held and Ru and Si outermost. In rev-vdW-DF2 it had the lowest surface energy of 8 endings of 5 low-index faces that aren't polar, each in its smallest cell, at chemical potentials midway between those of the film's equilibria with its two neighbouring solids. In rev-vdW-DF2's tests of this slab with Cl, CO and an adatom, a finer k-mesh than the energies' moved an energy of adsorption by up to 0.03 eV (1.5%), a wider cell (where the site was the same) by 0.02 eV (1.1%), and more held layers by 0.04 eV (2.2%), where the percentages are of those energies' mean size. The film is taken to be this form of the crystal, though it may grow in another, or be amorphous.", "method": "Plane-wave PAW DFT in our DFT code. rev-vdW-DF2 made the structures and vibrations, from starts that learned potentials proposed, and r²SCAN+rVV10, optB88-vdW and RPBE are single points on those structures. optB88-vdW is close kin to rev-vdW-DF2, so their agreement shows little, and RPBE has no dispersion, so it binds large fragments too weakly. A star marks what is adsorbed. Each fragment is alone in its cell on a clean face, where a film that grows is crowded and rough. Energies are electronic, with no zero-point energy unless they say so. The slab is Ru32Si32, with its lowest 32 atoms held, in a cell of 0.97 nm² by 20 Å, with a dipole correction. Its k-mesh is 2×2 shifted for structures and 3×3 for energies, which are extrapolated from a Gaussian smearing of 0.2 eV. Each energy had a search for lower electronic states. rev-vdW-DF2's also tested for a magnet, and the other methods have spin only where it found one. Wavenumbers are with the slab held still, so by the reduced mass the stretch of a bond to one of its atoms is too low, by up to about half where that atom is much the lighter. Reactants and products are each at their lowest found, and apart, from runs that aren't among those timed here. For a metal complex that any cycle doses, a whole silane, H2, O2, O3 and N2O, that is only among the forms in which it lands from the gas. Free molecules and solids were relaxed in rev-vdW-DF2 too, in cells and meshes of their own, and each method has one cutoff for them and the slab. Atoms count as bonded within 1.22 times the sum of their covalent radii plus 0.1 Å, and hollows of different stacking aren't told apart.", "search": "The learned potential PET-MAD began 18 scans and 40 guesses with the bonds half made, and refined the lowest, which it also tried at 24 other places. Another learned potential climbed from 32 copies of the lowest tops. DFT tried 3 of the lowest paths, and a lower one may exist. Moves between sites and conformers are taken to be faster than the step. One calculator jumped between all these structures, which is the likely cause of any warning on its trajectory's energy.", "known_errors": ["Against 15 barriers of small molecules on Ru, Rh, Ir and NiAl, derived from measurements (three are those of functionals that match molecular beams, one of them RPBE), the mean absolute error was 0.41 eV (46% of the mean size) in rev-vdW-DF2, 0.50 (55%) in r²SCAN+rVV10, 0.35 (39%) in optB88-vdW and 0.16 (18%) in RPBE. On average rev-vdW-DF2 put the 7 from the gas 0.56 eV (77%) too low, the 5 splittings on the surface 0.29 eV (31%) too low and the 3 recombinations 0.28 eV (22%) too high. In rev-vdW-DF2, 29 differences between them of over 0.2 eV (0.87 on average) were 58% off, and 86% had the right sign. So rev-vdW-DF2 missed our pass mark (0.2 eV and 25%, with differences under 50% off and 85% right in sign). RPBE met it. Trends between faces are barely tested. No measured case had a halogen, a precursor or a large ligand, or was on Mo or a silicide.", "A random 162 steps were searched again on PET-MAD alone, about three times as hard and from another seed. In rev-vdW-DF2 its top was over 0.1 eV lower (about 14% of a typical barrier) in 24, and that much higher in 11. Only 10 of the lower ones were converged saddles that lead to the products, and those were at most 0.5 eV lower.", "As a test of the program alone, VASP made r²SCAN+rVV10 single points on the same structures for 1099 steps of smaller fragments without spin. Its barriers differed from our DFT code's by a mean 0.004 eV (0.6% of their mean size), and by at most 0.03."], "outcome": "In DFT a rough band between a minimum of the reactants and one of the products showed no saddle above both, so the top is the highest minimum on it.", "top_above_the_reactants_eV": {"rev-vdW-DF2": 0.0, "r²SCAN+rVV10": 0.0, "optB88-vdW": 0.0, "RPBE": 0.0, "range": "0.00 eV, of values near zero (0.00 eV without RPBE)"}, "top_above_the_free_molecule_eV": {"rev-vdW-DF2": -1.6, "r²SCAN+rVV10": -1.55, "optB88-vdW": -1.65, "RPBE": -0.77, "range": "0.88 eV, 63% of their mean size (0.10 eV without RPBE)", "signs": "agree"}, "reaction_energy_eV": {"rev-vdW-DF2": -3.71, "r²SCAN+rVV10": -4.03, "optB88-vdW": -3.77, "RPBE": -3.43, "range": "0.60 eV, 16% of their mean size (0.32 eV without RPBE)", "signs": "agree"}, "rates": {"about": "By transition-state theory, at kT/h over the highest in free energy of the top and the two sides, with no tunnelling, diffusion or count of equivalent paths. Where two fragments meet, a constant is per site, and is to be multiplied by both coverages. The adsorbate's atoms vibrate harmonically on a rigid slab, with imaginary modes and those under 50 cm⁻¹ raised to that, which understates the entropy of what is loosely bound.", "°C": [200, 300, 400], "forward": {"rev-vdW-DF2_zero_point_change_to_the_top_eV": 0.0, "rev-vdW-DF2_prefactor_over_the_top_at_300_°C_per_s": "1.2e+13", "log10_rate_constant_per_s": {"rev-vdW-DF2": [13.0, 13.1, 13.1], "r²SCAN+rVV10": [13.0, 13.1, 13.1], "optB88-vdW": [13.0, 13.1, 13.1], "RPBE": [12.9, 13.0, 13.1], "range": [0.1, 0.1, 0.0], "range_without_RPBE": [0.0, 0.0, 0.0]}}, "backward": {"rev-vdW-DF2_zero_point_change_to_the_top_eV": -0.03, "rev-vdW-DF2_prefactor_over_the_top_at_300_°C_per_s": "3.8e+13", "log10_rate_constant_per_s": {"rev-vdW-DF2": [-25.7, -18.8, -13.9], "r²SCAN+rVV10": [-29.2, -21.6, -16.3], "optB88-vdW": [-26.4, -19.3, -14.3], "RPBE": [-22.8, -16.3, -11.8], "range": [6.4, 5.3, 4.5], "range_without_RPBE": [3.5, 2.8, 2.4]}}, "from_the_gas": {"about": "Of an ideal gas that is trapped at every collision, and then either leaves or takes this step, on 15 sites a nm².", "collisions_per_site_and_s_at_10_Pa": [14000.0, 13000.0, 12000.0], "log10_chance_per_collision": {"rev-vdW-DF2": [0.0, 0.0, 0.0], "r²SCAN+rVV10": [0.0, 0.0, 0.0], "optB88-vdW": [0.0, 0.0, 0.0], "RPBE": [0.0, 0.0, 0.0], "range": [0.0, 0.0, 0.0], "range_without_RPBE": [0.0, 0.0, 0.0]}}}, "in_rev-vdW-DF2": {"apart": {"O2*": "O to 1 Ru; O to 1 Ru and 1 Si", "O*": "O to 2 Ru and 1 Si"}, "along_the_path": {"before": {"eV_against_the_top_on_the_structures_mesh": 0.0, "parting_O1–O2_Å": 1.52, "bonded": "O to 1 Ru; O to 1 Ru and 1 Si"}, "top": {"eV_against_the_top_on_the_structures_mesh": 0.0, "parting_O1–O2_Å": 1.52, "bonded": "O to 1 Ru; O to 1 Ru and 1 Si"}, "after": {"eV_against_the_top_on_the_structures_mesh": -3.32, "parting_O1–O2_Å": 2.71, "bonded": "O to 1 Ru and 2 Si (×2)"}}, "at_the_top": {"bonds_to_the_slab_Å": {"O1–Ru(s)": [2.02], "O2–Si(s)": [1.75], "O2–Ru(s)": [2.26]}, "own_bonds_Å": {"O1–O2": 1.52}, "bader_charge_e": -1.3, "bader_charges_e": {"O1": -0.47, "O2": -0.83}, "work_function_eV": {"clean": 5.14, "with_it": 5.46}, "d_band_centre_of_the_bonded_atoms_when_clean_eV": -1.33, "largest_move_of_a_slab_atom_Å": 0.27, "wavenumbers_cm-1": "135 189 311 397 508 567", "structure_Å": "O1 0.00 0.00 1.66; O2 -1.26 -0.81 1.40; Ru(s) 0.99 -0.09 -0.10; Si(s) -1.90 0.08 0.04; Ru(s) -0.70 -2.39 -0.12"}}, "doubts": ["Some of these results are doubtful; see the notes after them."], "notes_on_the_results": {"doubts": ["On PET-MAD the molecule broke as it landed in 21 of 40 tries, so it probably also has a faster way to split than this one."]}, "run_times": ["a search for a fragment's poses with the learned potential PET-MAD (66 atoms): 218 s on 16 vCPUs (AMD EPYC).", "a search for a step's saddles with the learned potential PET-MAD (66 atoms): 731 s on 16 vCPUs (AMD EPYC).", "rev-vdW-DF2 search for a saddle and its ends in our DFT code, with the learned potential PET-MAD choosing the steps, 2 runs (66 atoms): 360 to 892 s each on 16 vCPUs (AMD EPYC).", "rev-vdW-DF2 relaxation of a slab in our DFT code (64 atoms): 22 s on 16 vCPUs (AMD EPYC).", "rev-vdW-DF2 single point on a slab in our DFT code, with a search for lower electronic states, 3 runs (64 to 66 atoms): 17 to 228 s each on 16 vCPUs (AMD EPYC).", "r²SCAN+rVV10 single point on a slab in our DFT code, with a search for lower electronic states, 2 runs (64 to 66 atoms): 81 to 117 s each on 16 vCPUs (AMD EPYC, Intel Xeon).", "optB88-vdW single point on a slab in our DFT code, with a search for lower electronic states, 2 runs (64 to 66 atoms): 28 to 32 s each on 16 vCPUs (AMD EPYC).", "RPBE single point on a slab in our DFT code, with a search for lower electronic states, 2 runs (64 to 66 atoms): 23 to 24 s each on 16 vCPUs (AMD EPYC).", "searches for saddles and their ends with a learned potential, and not DFT (66 atoms): 27 s on one shared H100.", "rev-vdW-DF2 force constants of an adsorbate by finite differences in our DFT code (66 atoms): 116 s on 16 vCPUs (AMD EPYC)."]}